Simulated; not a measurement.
{"formula": "K2Na3OsO6", "space_group": "C2/m", "property": "relaxed structure and formation energy", "method": {"name": "r²SCAN", "program": "dft", "known_error": "On oxides and halides in our tests, it missed measured formation enthalpies by 0.07 eV per atom and volumes by 1% on average. Its competing phases and elements may have used any of our builds. Put on one zero, their energies agreed within 0.13 meV per atom in nine of ten, but about one magnetic run in fifty ended in another state."}, "notes": ["A learned potential took the relaxation's first steps, and DFT finished it. No distortion of lower symmetry was looked for, except any that an order of spins or orbitals brings, so the crystal may be unstable against one.", "The values with spin–orbit coupling rest on a further run, with no atom moved and the spins started along c. All the others leave it out.", "The hull is built from a list of measured and predicted phases of these elements, in the same method. Most of those were relaxed by a learned potential and then loosely by DFT, which in a few left the potential's cell as it was.", "In our tests the cohesive energies of 22 transition metals missed by 0.4 eV per atom on average, and a compound carries its elements' errors in proportion.", "A label such as Na1 counts that element's sites, in the structure's order.", "The formation energy is relative to bcc K, bcc Na, hcp Os and O₂ molecules.", "Our list of phases has no other structure of this formula, so none was compared.", "Its gap is called direct or indirect in the zone of the magnetic cell, which is twice as large as the crystal's primitive cell and folds its bands.", "The magnetic orders were compared without spin–orbit coupling, which is strong on Os, and can change which is lowest.", "r²SCAN can choose the wrong magnetic order, or give one to a crystal that really has none."], "caution": "Some of these results are doubtful; see the notes after them.", "values": {"formation_energy_eV_per_atom": -1.542, "energy_above_hull_meV_per_atom": 47, "cohesive_energy_eV_per_atom": 4.05, "band_gap_eV": 0.25, "gap_is_direct": false, "least_direct_gap_eV": 0.3, "density_g_per_cm3": 4.2, "volume_Å3_per_atom": 14.28, "magnetic_order": "antiferromagnetic", "kind_of_order_is_decided_in_this_method": true, "net_moment_μB_per_formula_unit": 0.0, "formation_energy_with_spin_orbit_eV_per_atom": -1.546, "band_gap_with_spin_orbit_eV": 0.26, "dimensions_of_bonding": 3, "is_polar": false, "nearest_neighbours_Å": {"Os–O": 1.85, "Na–O": 2.31, "K–O": 2.6}, "neighbours": {"K": "6 O (2 at 2.60, 2 at 2.61 and 2 at 2.65 Å)", "Na1": "6 O (4 at 2.33 and 2 at 3.02 Å)", "Na2": "6 O (2 at 2.31, 2 at 2.32 and 2 at 3.07 Å)", "Os": "6 O (2 at 1.85 and 4 at 1.93 Å) [OsO₆ octahedron]", "O1": "1 Os at 1.85 Å, 3 Na (2 at 2.32 and 1 at 3.02 Å) and 2 K at 2.60 Å", "O2": "1 Os at 1.93 Å, 3 Na (1 at 2.31, 1 at 2.33 and 1 at 3.07 Å) and 2 K at 2.61 and 2.65 Å"}, "shortest_distances_of_other_pairs_Å": {"Na–Os": 3.24, "Na–Na": 3.27, "K–Na": 3.28, "K–K": 3.53, "K–Os": 3.56}, "lowest_mixture_of_other_formulas": [{"formula": "Na5OsO6", "space_group": "C2/m", "share_of_atoms": 0.6, "formation_energy_eV_per_atom": -1.619, "structure_is_from": "the Materials Project"}, {"formula": "K5OsO6", "space_group": "C2/m", "share_of_atoms": 0.4, "formation_energy_eV_per_atom": -1.544, "structure_is_by_analogy": true}], "energy_above_that_mixture_meV_per_atom": 47}, "structure": {"cell": {"a": 6.147, "b": 10.796, "c": 5.583, "beta": 112.29}, "sites": [["K", "4g", 0, 0.1699, 0], ["Na", "2c", 0, 0, 0.5], ["Na", "4h", 0, 0.3484, 0.5], ["Os", "2b", 0, 0.5, 0], ["O", "4i", 0.3164, 0, 0.1972], ["O", "8j", 0.1984, 0.3751, 0.2261]], "relaxed_in": "r²SCAN", "before_relaxation": {"source": "a calculated one from the Alexandria database", "space_group": "C2/m", "cell": {"a": 6.205, "b": 11.056, "c": 5.713, "beta": 111.88}, "sites": [["K", "4g", 0, 0.1714, 0], ["Na", "2c", 0, 0, 0.5], ["Na", "4h", 0, 0.3575, 0.5], ["Os", "2b", 0, 0.5, 0], ["O", "4i", 0.3087, 0, 0.1962], ["O", "8j", 0.1945, 0.3773, 0.2218]]}}, "notes_on_the_results": {"notes": ["Through its 6 O, each Na shares edges with 6 Na and 2 Os, and corners with 2 Os. Through its 6 O, Os shares edges with 6 Na, and corners with 6 Na. That count leaves out K.", "Spin–orbit coupling changes the gap by at most a third, and on average narrows the direct gaps by under a third of the least one, so the bands are taken not to be inverted by it.", "Without a U, the gap in r²SCAN of a compound with moments on an open d shell can be several times too narrow."]}, "run_times": {"relaxation_and_ground_state": ["The learned potential PET-MAD, first guess at the structure, which DFT may not use (12 atoms): 11 s on 4 vCPUs (Intel Xeon).", "r²SCAN single point, 2 runs (12 atoms): 12 s (162 k-points, light settings) and 28 s (60 k-points, spin-polarised) on 4 vCPUs (Intel Xeon).", "r²SCAN single point, 12 runs (spin-polarised): from 6 s (12 atoms, 180 k-points, light settings) to 45 s (24 atoms, 320 k-points) on 16 vCPUs, summing to 4.1 min.", "r²SCAN relaxation (12 atoms, 252 k-points, spin-polarised, 8 steps): 73 s on 16 vCPUs (Intel Xeon).", "r²SCAN single point with band energies, 3 runs (24 atoms, spin-polarised): from 11 s (40 k-points, bands at 14 k-points) to 58 s (320 k-points, bands at 153 k-points) on 16 vCPUs, summing to 1.9 min.", "r²SCAN+SOC single point with band energies, 2 runs (24 atoms, 40 k-points): 51 s (bands at 14 k-points) and 59 s (with a search for the band edges over many further k-points) on 16 vCPUs (Intel Xeon).", "Together these used 2.5 vCPU-hours."]}}